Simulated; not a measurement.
{"formula": "InAl3N4", "space_group": "Cm", "property": "Pockels effect", "method": {"name": "r²SCAN perturbation theory for χ⁽²⁾, the Raman tensors, the Born charges and the vibrations at Γ, in a clamped cell at 0 K and at low optical frequency", "program": "The DFT code for χ⁽²⁾, the Raman tensors and the refractive indices for the vibrations, the Born charges and the clamped permittivity for the crystal's structure, with our own scripts for combining those by Veithen, Gonze and Ghosez's formula", "known_error": "In our tests on ten bulk crystals with gaps over 1.5 eV in r²SCAN, a main entry was typically 16% from the measured one and 0.6 to 1.3 times it, but three or four times off against films of AlN and GaN, and other entries were rougher."}, "notes": ["r is in Voigt's notation, with x along a, y along b and z normal to both. Symmetry gives the entries that aren't listed, and all change sign in the inverted crystal.", "Each largest value is over all polarisations of the light and directions of the field. The field's sense, which isn't given, is the one that makes r positive, and its parts' signs follow that.", "A field E changes the refractive index n by −n³rE/2.", "A direction in square brackets is a lattice vector's.", "The electrons' and the ions' parts are given for the six largest entries only.", "The remaining notes are on the crystal's structure and ground state.", "The gap in r²SCAN is typically 20 to 30% too narrow, by our tests."], "values": {"largest_r_pm_per_V": 1.72, "largest_n3r_pm_per_V": 19.2, "largest_n3r_over_the_permittivity_along_the_field_pm_per_V": 1.97, "of_the_largest_r": {"light_polarised": "along [101]", "field": "at θ = 51° from z and φ = 0° from x", "electrons_part_pm_per_V": 0.29, "ions_part_pm_per_V": 1.43, "clamped_permittivity_along_the_field": 9.75, "vibrations_that_give_most": [{"frequency_cm-1": 605, "part_pm_per_V": 0.85, "kinetic_energy": "73% on N and 25% on Al"}, {"frequency_cm-1": 584, "part_pm_per_V": 0.45, "kinetic_energy": "72% on N and 28% on Al"}]}, "r_pm_per_V": {"r13": 0.92, "r51": 0.85, "r11": 0.72, "r21": -0.67, "r53": 0.57, "r33": -0.48, "r62": -0.45, "r23": -0.45, "r42": -0.32, "r31": 0.26}, "electrons_parts_pm_per_V": {"r13": 0.02, "r51": 0.02, "r11": 0.14, "r21": 0.07, "r53": 0.25, "r33": 0.0}, "ions_parts_pm_per_V": {"r13": 0.9, "r51": 0.83, "r11": 0.58, "r21": -0.74, "r53": 0.32, "r33": -0.48}, "refractive_indices_for_light_polarised": {"along b": 2.17, "at θ = 42° from z and φ = 180° from x": 2.19, "at θ = 48° from z and φ = 0° from x": 2.237}}, "structure": {"cell": {"a": 11.774, "b": 3.202, "c": 5.575, "beta": 117.84}, "sites": [["In", "2a", 0, 0, 0], ["Al", "2a", 0.2443, 0, 0.5813], ["Al", "2a", 0.4968, 0, 0.5036], ["Al", "2a", 0.7546, 0, 0.0932], ["N", "2a", 0.2037, 0, 0.2049], ["N", "2a", 0.4232, 0, 0.734], ["N", "2a", 0.6861, 0, 0.6944], ["N", "2a", 0.9375, 0, 0.2983]], "relaxed_in": "r²SCAN", "starting_structure": "an ordered model of a disordered alloy, made by putting other elements into a structure from the Materials Project or the Crystallography Open Database and relaxing it with the learned potential PET-OMat"}, "ground_state": {"method": "r²SCAN", "program": "dft", "energy_above_hull_meV_per_atom": 85, "magnetic_order": "none"}, "notes_on_the_results": {"notes": ["The electrons' response keeps r²SCAN's own gap, which is about 2.8 eV on its k-mesh, though a mesh can miss the band edges. The cell is clamped, as above its acoustic resonances, so the part that a piezoelectric strain adds is left out.", "The product n³r is largest for about the same light and field as r.", "The ratio of n³r to the clamped permittivity along the field is largest for about the same light and field as r.", "The structure was relaxed with older ones. The vibrations and the Born charges have the older ones too."]}, "run_times": {"this_property": ["r²SCAN DFPT Γ-point phonons, permittivity and Born charges with their ground state (8 atoms, 160 k-points, further k-points of its own for the field's response): 17 s on 16 vCPUs (AMD EPYC).", "r²SCAN DFPT Raman tensors and χ⁽²⁾ with their ground state (8 atoms, 196 k-points, further k-points of its own for the field's response): 1.7 min on 16 vCPUs (Intel Xeon).", "Together these used 31 vCPU-minutes."]}}